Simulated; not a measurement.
{"formula": "TlHg2PdF8", "space_group": "P-1", "property": "relaxed structure and formation energy", "method": {"name": "r²SCAN", "program": "our DFT code", "known_error": "On oxides and halides in our tests, it missed measured formation enthalpies by 0.07 eV per atom and volumes by 1% on average. Its competing phases and elements may have used any of our builds. Put on one zero, their energies agreed within 0.13 meV per atom in nine of ten, but about one magnetic run in fifty ended in another state."}, "notes": ["The values with spin–orbit coupling rest on a further run, with no atom moved and the spins started along c. All the others leave it out. In our tests on six compounds, our DFT code and VASP differed by 0.01 eV per atom on average in the coupling's effect on the formation energy.", "The hull is built from a list of measured and predicted phases of these elements, in the same method. Most of those were relaxed by a learned potential and then loosely by DFT, which in a few left the potential's cell as it was.", "In our tests the cohesive energies of 22 transition metals missed by 0.4 eV per atom on average, and a compound carries its elements' errors in proportion.", "Without spin–orbit coupling, which lowers free atoms of Tl, Pb, Bi and Po, the cohesive energy is too high.", "A label such as F1 counts that element's sites, in the structure's order.", "Our list of phases has no other structure of this formula, so none was compared.", "Its gap is called direct or indirect in the zone of the magnetic cell, which is twice as large as the crystal's primitive cell and folds its bands.", "r²SCAN can choose the wrong magnetic order, or give one to a crystal that really has none."], "caution": "Some of these results are doubtful; see the notes after them.", "values": {"formation_energy_eV_per_atom": -1.597, "energy_above_hull_meV_per_atom": 73, "cohesive_energy_eV_per_atom": 2.77, "band_gap_eV": 1.22, "gap_is_direct": false, "least_direct_gap_eV": 1.31, "density_g_per_cm3": 7.41, "volume_Å3_per_atom": 16.13, "magnetic_order": "antiferromagnetic", "kind_of_order_is_decided_in_this_method": true, "net_moment_μB_per_formula_unit": 0.0, "formation_energy_with_spin_orbit_eV_per_atom": -1.575, "band_gap_with_spin_orbit_eV": 1.21, "dimensions_of_bonding": 3, "is_polar": false, "nearest_neighbours_Å": {"Pd–F": 1.95, "Hg–F": 2.04, "Tl–F": 2.72}, "neighbours": {"Tl": "8 F at 2.72 to 2.81 Å", "Hg": "7 F (2 at 2.04 to 2.07 and 5 at 2.56 to 2.84 Å, the nearest two 176° apart) [1 more F at 3.13 Å]", "Pd": "6 F (2 at 1.95, 2 at 1.98 and 2 at 2.22 Å)", "F1 and F2": "1 Pd at 1.95 to 1.98 Å, 1 Hg at 2.56 to 2.58 Å and 1 Tl at 2.77 to 2.79 Å", "F3": "2 Hg at 2.07 and 2.60 Å and 1 Pd at 2.22 Å", "F4": "2 Hg at 2.04 and 2.76 Å and 2 Tl at 2.72 and 2.81 Å"}, "shortest_distances_of_other_pairs_Å": {"Hg–Hg": 3.66, "Hg–Pd": 3.68, "Tl–Pd": 3.84, "Tl–Hg": 3.92}, "lowest_mixture_of_other_formulas": [{"formula": "HgF2", "space_group": "Fm-3m", "share_of_atoms": 0.5, "formation_energy_eV_per_atom": -1.614, "structure_is_from": "the Materials Project"}, {"formula": "Tl2F5", "space_group": "P6_3mc", "share_of_atoms": 0.194, "formation_energy_eV_per_atom": -2.025, "structure_is_by_analogy": true}, {"formula": "PdF2", "space_group": "Pa-3", "share_of_atoms": 0.167, "formation_energy_eV_per_atom": -1.412, "structure_is_from": "the Materials Project"}, {"formula": "TlPdF3", "space_group": "Pm-3m", "share_of_atoms": 0.139, "formation_energy_eV_per_atom": -1.678, "structure_is_from": "the Materials Project"}], "energy_above_that_mixture_meV_per_atom": 73}, "structure": {"cell": {"a": 4.676, "b": 5.429, "c": 7.68, "alpha": 94.61, "beta": 88.06, "gamma": 94.68}, "sites": [["Tl", "1a", 0, 0, 0], ["Hg", "2i", 0.4652, 0.4843, 0.7373], ["Pd", "1b", 0, 0, 0.5], ["F", "2i", 0.0905, 0.7641, 0.3003], ["F", "2i", 0.0666, 0.7628, 0.6699], ["F", "2i", 0.41, 0.2373, 0.5189], ["F", "2i", 0.5121, 0.2693, 0.048]], "relaxed_in": "r²SCAN", "before_relaxation": {"source": "a calculated one from the Alexandria database", "space_group": "P-1", "cell": {"a": 4.953, "b": 5.555, "c": 7.705, "alpha": 96.13, "beta": 90.88, "gamma": 91.38}, "sites": [["Tl", "1a", 0, 0, 0], ["Hg", "2i", 0.4685, 0.4816, 0.74], ["Pd", "1b", 0, 0, 0.5], ["F", "2i", 0.1049, 0.7607, 0.3001], ["F", "2i", 0.1219, 0.7872, 0.675], ["F", "2i", 0.371, 0.2456, 0.5119], ["F", "2i", 0.4657, 0.269, 0.0383]]}}, "notes_on_the_results": {"notes": ["DFT reaches this structure both by itself and after a learned potential has taken the relaxation's first steps. No distortion of lower symmetry was looked for, except any that an order of spins or orbitals brings, so the crystal may be unstable against one.", "The lowest orders that were compared lie within 1 meV per magnetic atom of each other, so in this method the crystal would order only below about 10 K, if at all, unless other pairs of spins couple more strongly.", "Through its 8 F, Tl shares edges with 2 Tl, 6 Hg and 2 Pd, and corners with 2 Hg. Through its 7 F, Hg shares edges with 3 Tl, 2 Hg and 1 Pd, and corners with 1 Tl, 2 Hg and 3 Pd. Through its 6 F, Pd shares edges with 2 Tl and 2 Hg, and corners with 6 Hg.", "The formation energy is relative to hcp Tl, solid Hg, fcc Pd (ferromagnetic in r²SCAN, unlike the real metal; the moments lower that metal by about 10 meV per Pd atom) and F₂ molecules.", "The PdF₂ in the mixture lies 2 meV per atom below its usual form, which is in space group P4_2/mnm (COD 2310524).", "Without a U, the gap in r²SCAN of a compound with moments on an open d shell can be several times too narrow."]}, "run_times": {"relaxation_and_ground_state": ["The learned potential PET-MAD, first guess at the structure, which DFT may not use (12 atoms): 15 s on 4 vCPUs (AMD EPYC).", "Our DFT code, r²SCAN single point, 6 runs (12 atoms): from 5 s (60 k-points, light settings) to 11 s (48 k-points, spin-polarised) on 4 vCPUs (AMD EPYC), summing to 53 s.", "Our DFT code, r²SCAN single point, 13 runs (spin-polarised, light settings): from 4 s (24 atoms, 30 k-points) to 32 s (24 atoms, 72 k-points) on 16 vCPUs, summing to 2.0 min.", "Our DFT code, r²SCAN relaxation, 7 runs (spin-polarised): from 5 s (12 atoms, 36 k-points, 2 steps) to 56 s (24 atoms, 24 k-points, 13 steps) on 16 vCPUs, summing to 2.4 min.", "Our DFT code, r²SCAN single point with band energies, 4 runs (24 atoms, spin-polarised): from 13 s (96 k-points, bands at 15 k-points) to 25 s (96 k-points, bands at 121 k-points) on 16 vCPUs, summing to 68 s.", "Our DFT code, r²SCAN+SOC single point with band energies (24 atoms, 20 k-points, bands at 13 k-points): 22 s on 16 vCPUs (AMD EPYC).", "Together these used 99 vCPU-minutes."]}}